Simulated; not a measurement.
{"formula": "NaTlFeBr5", "space_group": "C2/c", "property": "band gap", "method": {"name": "HSE06, without phonons or spin–orbit coupling, but for the values that name the coupling", "program": "dft", "known_error": "In our tests on 44 magnetic insulators of 3d metals, HSE06 missed the measured gap, mostly an edge of absorption, by 0.7 eV on average, and was usually too wide."}, "notes": ["Whether the gap is direct is judged in the zone of the magnetic cell, which is twice as large as the crystal's primitive cell and folds its bands.", "That is with the moments along c, and is only an estimate, since a magnet's band edges may be other states in the two methods.", "The remaining notes are on the crystal's structure and ground state.", "r²SCAN+U+rVV10 can choose the wrong magnetic order, or give one to a crystal that really has none."], "values": {"band_gap_eV": 2.48, "gap_type": "direct", "least_direct_gap_eV": 2.48, "band_gap_with_spin_orbit_eV": 2.39, "sizes_of_the_largest_moments_within_atomic_spheres_μB": {"Fe": 3.93, "Br": 0.14}}, "structure": {"cell": {"a": 9.514, "b": 12.628, "c": 9.616, "beta": 113.82}, "sites": [["Na", "4a", 0, 0, 0], ["Tl", "4e", 0, 0.3311, 0.25], ["Fe", "4e", 0, 0.6728, 0.25], ["Br", "4e", 0, 0.0946, 0.25], ["Br", "8f", 0.1253, 0.2202, 0.6334], ["Br", "8f", 0.1714, 0.4329, 0.9481]], "relaxed_in": "r²SCAN+U+rVV10 (U = 2.5 eV on Fe)", "starting_structure": "a calculated one from the Alexandria database"}, "ground_state": {"method": "r²SCAN+U+rVV10", "program": "dft", "energy_above_hull_meV_per_atom": 63, "band_gap_eV": 1.77, "band_gap_with_spin_orbit_eV": 1.68, "magnetic_order": "antiferromagnetic"}, "notes_on_the_results": {"notes": ["The gap with spin–orbit coupling is HSE06's, less the 0.09 eV that the coupling takes from the gap in r²SCAN+U+rVV10 on this structure."]}, "run_times": {"this_property": ["HSE06 single point with band energies (32 atoms, 6 k-points, bands at 8 k-points, spin-polarised): 2.2 min on 32 vCPUs (Intel Xeon)."]}}